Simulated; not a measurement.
{"series": "Fluorite oxides with 2 La on cation sites, 1 Si on cation sites and 1 anion vacancy, in a cell of 32 formula units, stress-free", "what_changes": "the host", "about": "These values are gathered from the members' own records, and the series may have further members that aren't given here. A pair of members is compared in the methods that have both. The methods disagree on it if two put it in opposite orders, each by more than any stated margin, and it's otherwise too close to tell if one is within that margin. Signs are counted likewise. A percentage is null where the mean size is within the margin. Agreement between methods doesn't show that they're right.", "quantities": [{"quantity": "the monoclinic (P2₁/c) phase's energy over the polar phase's, in meV per formula unit", "methods_and_checks": ["DFT, from structures that the learned potential PET-MAD proposed. Each semilocal functional has its own relaxations, and any other method is a single point on those of r²SCAN+rVV10. The nearest checks against measurements follow, for r²SCAN+rVV10. The tetragonal phase's energy over the monoclinic's at 0 K, against the heats of that change in hot HfO2 and ZrO2: 28% too high on 2 values (mark 30%); the change is 98% off. This missed our marks. Whether the dopants with which one lab found a high remanent polarisation (Y, La, Sr, Ba, Nd, Sm and Er) favour polar over monoclinic HfO2, at 6.25%, more than those with a low one (Al, Ga, In, Mg, Co and Ni): 42 of 42 pairs go the right way. This met our marks. The order within either group wasn't tested. Which way HfO2's phases move with more Y, Sr, Ba, Mg or Ce, against experiment: 5 of 6 go the right way. This met our marks. The wrong one is Mg's."], "members": [{"member": "Hf0.5Zr0.5O2", "r²SCAN+rVV10": -15.9, "r²SCAN": -32.6, "PBEsol": -32.8, "LDA": -19.5, "HSE06": -44.6}, {"member": "HfO2", "note": "Its own record lists a doubt. Of two searches for the stress-free polar phase, before any neutral vacancy was added, the less distorted cell was kept, which lay 11% of the way to another phase or variant. The other, at 39%, was 2 meV per formula unit lower in r²SCAN+rVV10.", "r²SCAN+rVV10": -23.0, "r²SCAN": -40.8, "PBEsol": -36.2, "LDA": -23.2, "HSE06": -50.2}, {"member": "ZrO2", "note": "Its own record lists a doubt. The cell that is listed as the monoclinic phase is strongly distorted, and lies 27% of the way to the tetragonal phase.", "r²SCAN": -31.8, "PBEsol": -31.3, "LDA": -14.4, "HSE06": -47.2}]}, {"quantity": "the tetragonal (P4₂/nmc) phase's energy over the polar phase's, in meV per formula unit", "methods_and_checks": ["DFT, from structures that the learned potential PET-MAD proposed. Each semilocal functional has its own relaxations, and any other method is a single point on those of r²SCAN+rVV10. The nearest checks against measurements follow, for r²SCAN+rVV10. The tetragonal phase's energy over the monoclinic's at 0 K, against the heats of that change in hot HfO2 and ZrO2: 28% too high on 2 values (mark 30%); the change is 98% off. This missed our marks. Whether the dopants with which one lab found a high remanent polarisation (Y, La, Sr, Ba, Nd, Sm and Er) favour polar over monoclinic HfO2, at 6.25%, more than those with a low one (Al, Ga, In, Mg, Co and Ni): 42 of 42 pairs go the right way. This met our marks. The order within either group wasn't tested. Which way HfO2's phases move with more Y, Sr, Ba, Mg or Ce, against experiment: 5 of 6 go the right way. This met our marks. The wrong one is Mg's."], "members": [{"member": "Hf0.5Zr0.5O2", "r²SCAN+rVV10": -23.1, "r²SCAN": -16.7, "PBEsol": -23.0, "LDA": -37.6, "HSE06": -16.8}, {"member": "HfO2", "note": "Its own record lists a doubt. Of two searches for the stress-free polar phase, before any neutral vacancy was added, the less distorted cell was kept, which lay 11% of the way to another phase or variant. The other, at 39%, was 2 meV per formula unit lower in r²SCAN+rVV10. The cell that is listed as tetragonal is so only on average. It has distorted with the cell's own period, and only 67% of the Hf and Zr that could have eight bonds keep them. An undistorted tetragonal phase would lie higher.", "r²SCAN+rVV10": -10.7, "r²SCAN": -8.1, "PBEsol": -7.2, "LDA": -19.5, "HSE06": -8.4}, {"member": "ZrO2", "r²SCAN+rVV10": -41.4, "r²SCAN": -34.6, "PBEsol": -39.7, "LDA": -56.1, "HSE06": -32.3}], "agreement": {"margin": 2.0, "all methods": {"on_each_member's_sign": {"agree": 3, "disagree": 0}, "on_each_pair's_order": {"agree": 3, "disagree": 0}}, "r²SCAN against r²SCAN+rVV10": {"on_each_member's_sign": {"agree": 3, "disagree": 0}, "on_each_pair's_order": {"agree": 3, "disagree": 0}, "mean_difference": 5.27, "mean_absolute_difference_as_percent_of_the_mean_size": 21.0, "mean_absolute_difference_in_changes_between_members_as_percent_of_their_mean_size": 13.7}, "PBEsol against r²SCAN+rVV10": {"on_each_member's_sign": {"agree": 3, "disagree": 0}, "on_each_pair's_order": {"agree": 3, "disagree": 0}, "mean_difference": 1.77, "mean_absolute_difference_as_percent_of_the_mean_size": 7.0, "mean_absolute_difference_in_changes_between_members_as_percent_of_their_mean_size": 11.1}, "LDA against r²SCAN+rVV10": {"on_each_member's_sign": {"agree": 3, "disagree": 0}, "on_each_pair's_order": {"agree": 3, "disagree": 0}, "mean_difference": -12.7, "mean_absolute_difference_as_percent_of_the_mean_size": 50.5, "mean_absolute_difference_in_changes_between_members_as_percent_of_their_mean_size": 19.2}, "HSE06 against r²SCAN+rVV10": {"on_each_member's_sign": {"agree": 3, "disagree": 0}, "on_each_pair's_order": {"agree": 3, "disagree": 0}, "mean_difference": 5.9, "mean_absolute_difference_as_percent_of_the_mean_size": 23.5, "mean_absolute_difference_in_changes_between_members_as_percent_of_their_mean_size": 22.1}}}, {"quantity": "the polar phase's gap, in eV", "methods_and_checks": ["DFT, from structures that the learned potential PET-MAD proposed. Each semilocal functional has its own relaxations, and any other method is a single point on those of r²SCAN+rVV10. The gap counts a defect's level. The nearest checks against measurements follow. The HSE06 gap, against a film of Hf0.5Zr0.5O2: 6% too high on 1 value (mark 10%). This met our marks."], "members": [{"member": "Hf0.5Zr0.5O2", "r²SCAN+rVV10": 4.31, "r²SCAN": 4.33, "PBEsol": 3.81, "LDA": 3.8, "HSE06": 5.44}, {"member": "HfO2", "note": "Its own record lists a doubt. Of two searches for the stress-free polar phase, before any neutral vacancy was added, the less distorted cell was kept, which lay 11% of the way to another phase or variant. The other, at 39%, was 2 meV per formula unit lower in r²SCAN+rVV10.", "r²SCAN+rVV10": 4.44, "r²SCAN": 4.51, "PBEsol": 3.94, "LDA": 3.9, "HSE06": 5.61}, {"member": "ZrO2", "r²SCAN+rVV10": 4.12, "r²SCAN": 4.12, "PBEsol": 3.64, "LDA": 3.65, "HSE06": 5.24}], "agreement": {"margin": 0.03, "all methods": {"on_each_member's_sign": {"agree": 3, "disagree": 0}, "on_each_pair's_order": {"agree": 3, "disagree": 0}}, "r²SCAN against r²SCAN+rVV10": {"on_each_member's_sign": {"agree": 3, "disagree": 0}, "on_each_pair's_order": {"agree": 3, "disagree": 0}, "mean_difference": 0.03, "mean_absolute_difference_as_percent_of_the_mean_size": 0.7, "mean_absolute_difference_in_changes_between_members_as_percent_of_their_mean_size": 21.9}, "PBEsol against r²SCAN+rVV10": {"on_each_member's_sign": {"agree": 3, "disagree": 0}, "on_each_pair's_order": {"agree": 3, "disagree": 0}, "mean_difference": -0.493, "mean_absolute_difference_as_percent_of_the_mean_size": 11.5, "mean_absolute_difference_in_changes_between_members_as_percent_of_their_mean_size": 6.3}, "LDA against r²SCAN+rVV10": {"on_each_member's_sign": {"agree": 3, "disagree": 0}, "on_each_pair's_order": {"agree": 3, "disagree": 0}, "mean_difference": -0.507, "mean_absolute_difference_as_percent_of_the_mean_size": 11.8, "mean_absolute_difference_in_changes_between_members_as_percent_of_their_mean_size": 21.9}, "HSE06 against r²SCAN+rVV10": {"on_each_member's_sign": {"agree": 3, "disagree": 0}, "on_each_pair's_order": {"agree": 3, "disagree": 0}, "mean_difference": 1.14, "mean_absolute_difference_as_percent_of_the_mean_size": 26.6, "mean_absolute_difference_in_changes_between_members_as_percent_of_their_mean_size": 15.6}}}, {"quantity": "the barrier to uniform reversal by the tetragonal structure, in meV per formula unit", "methods_and_checks": ["DFT, from structures that the learned potential PET-MAD proposed. Each semilocal functional has its own relaxations, and any other method is a single point on those of r²SCAN+rVV10. A barrier is its top over the starting state, so it leaves out the larger climb from any lower structure on the way. Barriers have no measured values. The nearest checks against measurements follow, for r²SCAN+rVV10. The steepest slope of a uniform reversal's energy against its polarisation, on the route where it's least, against the coercive fields along c of (111) HfO2 films with Ce, Y or Zr: 7.7 times as large on 5 values (mark 50%). This missed our marks. Films switch by nuclei and moving walls."], "members": [{"member": "Hf0.5Zr0.5O2", "note": "Its own record lists a doubt. On the route by the tetragonal structure, in r²SCAN+rVV10, r²SCAN, PBEsol and LDA, an atom ends on another site than its own, as when it fills a vacancy. That hop is part of the route's energies and of the charge that it moves.", "r²SCAN+rVV10": 37.6, "r²SCAN": 34.5, "PBEsol": 33.5, "LDA": 27.6, "HSE06": 33.3}, {"member": "HfO2", "note": "Its own record lists a doubt. Of two searches for the stress-free polar phase, before any neutral vacancy was added, the less distorted cell was kept, which lay 11% of the way to another phase or variant. The other, at 39%, was 2 meV per formula unit lower in r²SCAN+rVV10. On the route by the tetragonal structure, in r²SCAN+rVV10, r²SCAN, PBEsol and LDA, an atom ends on another site than its own, as when it fills a vacancy. That hop is part of the route's energies and of the charge that it moves.", "r²SCAN+rVV10": 39.0, "r²SCAN": 36.5, "PBEsol": 38.0, "LDA": 43.3, "HSE06": 33.4}, {"member": "ZrO2", "note": "Its own record lists a doubt. The free path reaches the same state as the route by the tetragonal structure over a lower top whose rows are also in step, so that band's barrier may be only an upper bound. The rest of the free path needn't be uniform, though.", "r²SCAN": 33.7, "PBEsol": 29.7, "LDA": 25.4, "HSE06": 34.2}]}, {"quantity": "the barrier to uniform reversal across the cation planes, in meV per formula unit", "methods_and_checks": ["DFT, from structures that the learned potential PET-MAD proposed. Each semilocal functional has its own relaxations, and any other method is a single point on those of r²SCAN+rVV10. A barrier is its top over the starting state, so it leaves out the larger climb from any lower structure on the way. Barriers have no measured values. The nearest checks against measurements follow, for r²SCAN+rVV10. The steepest slope of a uniform reversal's energy against its polarisation, on the route where it's least, against the coercive fields along c of (111) HfO2 films with Ce, Y or Zr: 7.7 times as large on 5 values (mark 50%). This missed our marks. Films switch by nuclei and moving walls."], "members": [{"member": "Hf0.5Zr0.5O2", "note": "Its own record lists a doubt. On the route across the cation planes, in r²SCAN+rVV10, r²SCAN, PBEsol and LDA, an atom ends on another site than its own, as when it fills a vacancy. That hop is part of the route's energies and of the charge that it moves.", "r²SCAN+rVV10": 140.4, "r²SCAN": 151.2, "PBEsol": 130.9, "LDA": 126.9, "HSE06": 167.1}, {"member": "HfO2", "note": "Its own record lists a doubt. Of two searches for the stress-free polar phase, before any neutral vacancy was added, the less distorted cell was kept, which lay 11% of the way to another phase or variant. The other, at 39%, was 2 meV per formula unit lower in r²SCAN+rVV10. On the route across the cation planes, in r²SCAN+rVV10, r²SCAN, PBEsol and LDA, an atom ends on another site than its own, as when it fills a vacancy. That hop is part of the route's energies and of the charge that it moves.", "r²SCAN+rVV10": 144.9, "r²SCAN": 156.9, "PBEsol": 145.2, "LDA": 141.8, "HSE06": 171.8}, {"member": "ZrO2", "r²SCAN+rVV10": 120.6, "r²SCAN": 131.4, "PBEsol": 120.4, "LDA": 118.7, "HSE06": 150.0}], "agreement": {"margin": 2.0, "all methods": {"on_each_member's_sign": {"agree": 3, "disagree": 0}, "on_each_pair's_order": {"agree": 3, "disagree": 0}}, "r²SCAN against r²SCAN+rVV10": {"on_each_member's_sign": {"agree": 3, "disagree": 0}, "on_each_pair's_order": {"agree": 3, "disagree": 0}, "mean_difference": 11.2, "mean_absolute_difference_as_percent_of_the_mean_size": 8.3, "mean_absolute_difference_in_changes_between_members_as_percent_of_their_mean_size": 4.9}, "PBEsol against r²SCAN+rVV10": {"on_each_member's_sign": {"agree": 3, "disagree": 0}, "on_each_pair's_order": {"agree": 3, "disagree": 0}, "mean_difference": -3.13, "mean_absolute_difference_as_percent_of_the_mean_size": 2.5, "mean_absolute_difference_in_changes_between_members_as_percent_of_their_mean_size": 40.3}, "LDA against r²SCAN+rVV10": {"on_each_member's_sign": {"agree": 3, "disagree": 0}, "on_each_pair's_order": {"agree": 3, "disagree": 0}, "mean_difference": -6.17, "mean_absolute_difference_as_percent_of_the_mean_size": 4.6, "mean_absolute_difference_in_changes_between_members_as_percent_of_their_mean_size": 47.7}, "HSE06 against r²SCAN+rVV10": {"on_each_member's_sign": {"agree": 3, "disagree": 0}, "on_each_pair's_order": {"agree": 3, "disagree": 0}, "mean_difference": 27.7, "mean_absolute_difference_as_percent_of_the_mean_size": 20.4, "mean_absolute_difference_in_changes_between_members_as_percent_of_their_mean_size": 11.1}}}, {"quantity": "the barrier on the lowest free path found, in meV per formula unit", "methods_and_checks": ["DFT, from structures that the learned potential PET-MAD proposed. Each semilocal functional has its own relaxations, and any other method is a single point on those of r²SCAN+rVV10. A barrier is its top over the starting state, so it leaves out the larger climb from any lower structure on the way. On a free path the rows of atoms needn't reverse in step, so its barrier depends on the cell's size. The main method is r²SCAN+rVV10. The other methods have only the saddle that is highest in the main one. Barriers have no measured values. The nearest checks against measurements follow, for r²SCAN+rVV10. The steepest slope of a uniform reversal's energy against its polarisation, on the route where it's least, against the coercive fields along c of (111) HfO2 films with Ce, Y or Zr: 7.7 times as large on 5 values (mark 50%). This missed our marks. Films switch by nuclei and moving walls."], "members": [{"member": "Hf0.5Zr0.5O2", "note": "The free path began as the route by the tetragonal structure. Its own record lists a doubt. On the route by the tetragonal structure, in r²SCAN+rVV10, r²SCAN, PBEsol and LDA, an atom ends on another site than its own, as when it fills a vacancy. That hop is part of the route's energies and of the charge that it moves.", "r²SCAN+rVV10": 18.8, "r²SCAN": 16.5, "PBEsol": 15.1, "LDA": 17.4, "HSE06": 14.6}, {"member": "HfO2", "note": "The free path began as the route with the layers changing roles. Its own record lists a doubt. Of two searches for the stress-free polar phase, before any neutral vacancy was added, the less distorted cell was kept, which lay 11% of the way to another phase or variant. The other, at 39%, was 2 meV per formula unit lower in r²SCAN+rVV10. On the route with the layers changing roles, in r²SCAN+rVV10, r²SCAN, PBEsol and LDA, an atom ends on another site than its own, as when it fills a vacancy. That hop is part of the route's energies and of the charge that it moves.", "r²SCAN+rVV10": 21.2, "r²SCAN": 18.4, "PBEsol": 21.4, "LDA": 23.0, "HSE06": 15.4}, {"member": "ZrO2", "note": "Its rows are in step at its top. Not every route had a reversed state to search towards.", "r²SCAN+rVV10": 29.8, "r²SCAN": 30.7, "PBEsol": 25.6, "LDA": 23.8, "HSE06": 30.5}], "agreement": {"margin": 2.0, "all methods": {"on_each_member's_sign": {"agree": 3, "disagree": 0}, "on_each_pair's_order": {"agree": 1, "disagree": 0, "too_close_to_tell": 2}}, "r²SCAN against r²SCAN+rVV10": {"on_each_member's_sign": {"agree": 3, "disagree": 0}, "on_each_pair's_order": {"agree": 2, "disagree": 0, "too_close_to_tell": 1}, "mean_difference": -1.4, "mean_absolute_difference_as_percent_of_the_mean_size": 8.6, "mean_absolute_difference_in_changes_between_members_as_percent_of_their_mean_size": 33.6}, "PBEsol against r²SCAN+rVV10": {"on_each_member's_sign": {"agree": 3, "disagree": 0}, "on_each_pair's_order": {"agree": 3, "disagree": 0}, "mean_difference": -2.57, "mean_absolute_difference_as_percent_of_the_mean_size": 11.6, "mean_absolute_difference_in_changes_between_members_as_percent_of_their_mean_size": 40.0}, "LDA against r²SCAN+rVV10": {"on_each_member's_sign": {"agree": 3, "disagree": 0}, "on_each_pair's_order": {"agree": 2, "disagree": 0, "too_close_to_tell": 1}, "mean_difference": -1.87, "mean_absolute_difference_as_percent_of_the_mean_size": 13.2, "mean_absolute_difference_in_changes_between_members_as_percent_of_their_mean_size": 70.9}, "HSE06 against r²SCAN+rVV10": {"on_each_member's_sign": {"agree": 3, "disagree": 0}, "on_each_pair's_order": {"agree": 2, "disagree": 0, "too_close_to_tell": 1}, "mean_difference": -3.1, "mean_absolute_difference_as_percent_of_the_mean_size": 15.3, "mean_absolute_difference_in_changes_between_members_as_percent_of_their_mean_size": 59.1}}}, {"quantity": "the polarisation that reverses by the tetragonal structure, in μC/cm²", "methods_and_checks": ["DFT, from structures that the learned potential PET-MAD proposed. Each semilocal functional has its own relaxations, and any other method is a single point on those of r²SCAN+rVV10. The nearest checks against measurements follow, for r²SCAN+rVV10. The polarisation by the tetragonal route, against spontaneous ones inferred from Y-doped HfO2 films: 12% off on 3 values (mark 20%). This met our marks. That polarisation, against √3 times the remanent one of (111) HfO2 films with Ce, Y or Zr: 2.1 times as large on 5 values (mark 20%); the changes are 46% off; 2 of 2 go the right way. This missed our marks. A remanent value counts only the part of a film that is polar and switches."], "members": [{"member": "Hf0.5Zr0.5O2", "note": "Its own record lists a doubt. On the route by the tetragonal structure, in r²SCAN+rVV10, r²SCAN, PBEsol and LDA, an atom ends on another site than its own, as when it fills a vacancy. That hop is part of the route's energies and of the charge that it moves.", "r²SCAN+rVV10": 45.7, "r²SCAN": 44.2, "PBEsol": 46.3, "LDA": 48.0}, {"member": "HfO2", "note": "Its own record lists a doubt. Of two searches for the stress-free polar phase, before any neutral vacancy was added, the less distorted cell was kept, which lay 11% of the way to another phase or variant. The other, at 39%, was 2 meV per formula unit lower in r²SCAN+rVV10. On the route by the tetragonal structure, in r²SCAN+rVV10, r²SCAN, PBEsol and LDA, an atom ends on another site than its own, as when it fills a vacancy. That hop is part of the route's energies and of the charge that it moves.", "r²SCAN+rVV10": 47.0, "r²SCAN": 45.4, "PBEsol": 47.4, "LDA": 49.6}, {"member": "ZrO2", "r²SCAN+rVV10": 39.9, "r²SCAN": 38.1, "PBEsol": 41.0, "LDA": 41.2}], "agreement": {"margin": 0.3, "all methods": {"on_each_member's_sign": {"agree": 3, "disagree": 0}, "on_each_pair's_order": {"agree": 3, "disagree": 0}}, "r²SCAN against r²SCAN+rVV10": {"on_each_member's_sign": {"agree": 3, "disagree": 0}, "on_each_pair's_order": {"agree": 3, "disagree": 0}, "mean_difference": -1.63, "mean_absolute_difference_as_percent_of_the_mean_size": 3.7, "mean_absolute_difference_in_changes_between_members_as_percent_of_their_mean_size": 4.2}, "PBEsol against r²SCAN+rVV10": {"on_each_member's_sign": {"agree": 3, "disagree": 0}, "on_each_pair's_order": {"agree": 3, "disagree": 0}, "mean_difference": 0.7, "mean_absolute_difference_as_percent_of_the_mean_size": 1.6, "mean_absolute_difference_in_changes_between_members_as_percent_of_their_mean_size": 9.9}, "LDA against r²SCAN+rVV10": {"on_each_member's_sign": {"agree": 3, "disagree": 0}, "on_each_pair's_order": {"agree": 3, "disagree": 0}, "mean_difference": 2.07, "mean_absolute_difference_as_percent_of_the_mean_size": 4.7, "mean_absolute_difference_in_changes_between_members_as_percent_of_their_mean_size": 18.3}}}, {"quantity": "the polarisation that reverses across the cation planes, in μC/cm²", "methods_and_checks": ["DFT, from structures that the learned potential PET-MAD proposed. Each semilocal functional has its own relaxations, and any other method is a single point on those of r²SCAN+rVV10. The nearest checks against measurements follow, for r²SCAN+rVV10. The polarisation by the tetragonal route, against spontaneous ones inferred from Y-doped HfO2 films: 12% off on 3 values (mark 20%). This met our marks. That polarisation, against √3 times the remanent one of (111) HfO2 films with Ce, Y or Zr: 2.1 times as large on 5 values (mark 20%); the changes are 46% off; 2 of 2 go the right way. This missed our marks. A remanent value counts only the part of a film that is polar and switches."], "members": [{"member": "Hf0.5Zr0.5O2", "note": "Its own record lists a doubt. On the route across the cation planes, in r²SCAN+rVV10, r²SCAN, PBEsol and LDA, an atom ends on another site than its own, as when it fills a vacancy. That hop is part of the route's energies and of the charge that it moves.", "r²SCAN+rVV10": 70.1, "r²SCAN": 71.7, "PBEsol": 71.2, "LDA": 72.6}, {"member": "HfO2", "note": "Its own record lists a doubt. Of two searches for the stress-free polar phase, before any neutral vacancy was added, the less distorted cell was kept, which lay 11% of the way to another phase or variant. The other, at 39%, was 2 meV per formula unit lower in r²SCAN+rVV10. On the route across the cation planes, in r²SCAN+rVV10, r²SCAN, PBEsol and LDA, an atom ends on another site than its own, as when it fills a vacancy. That hop is part of the route's energies and of the charge that it moves.", "r²SCAN+rVV10": 70.9, "r²SCAN": 72.6, "PBEsol": 71.5, "LDA": 71.7}, {"member": "ZrO2", "r²SCAN+rVV10": 73.6, "r²SCAN": 75.1, "PBEsol": 73.6, "LDA": 74.3}], "agreement": {"margin": 0.3, "all methods": {"on_each_member's_sign": {"agree": 3, "disagree": 0}, "on_each_pair's_order": {"agree": 2, "disagree": 1}}, "r²SCAN against r²SCAN+rVV10": {"on_each_member's_sign": {"agree": 3, "disagree": 0}, "on_each_pair's_order": {"agree": 3, "disagree": 0}, "mean_difference": 1.6, "mean_absolute_difference_as_percent_of_the_mean_size": 2.2, "mean_absolute_difference_in_changes_between_members_as_percent_of_their_mean_size": 5.7}, "PBEsol against r²SCAN+rVV10": {"on_each_member's_sign": {"agree": 3, "disagree": 0}, "on_each_pair's_order": {"agree": 2, "disagree": 0, "too_close_to_tell": 1}, "mean_difference": 0.567, "mean_absolute_difference_as_percent_of_the_mean_size": 0.8, "mean_absolute_difference_in_changes_between_members_as_percent_of_their_mean_size": 31.4}, "LDA against r²SCAN+rVV10": {"on_each_member's_sign": {"agree": 3, "disagree": 0}, "on_each_pair's_order": {"agree": 2, "disagree": 1}, "mean_difference": 1.33, "mean_absolute_difference_as_percent_of_the_mean_size": 1.9, "mean_absolute_difference_in_changes_between_members_as_percent_of_their_mean_size": 51.4}}}]}